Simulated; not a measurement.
{"material": "amorphous SiO₂/largely crystalline HfO₂ with an oxide layer of 50% Mg and 50% Sc, at 10.9×10¹⁴ cations/cm²", "family": "thinner and thicker dipole layers between amorphous silica and largely crystalline hafnia", "design": {"dopant": "Sc", "codopant": "Mg", "share": 50, "cations": 12}, "added_cations_1e14_per_cm2": {"Mg": 5.44, "Sc": 5.44}, "method": "Learned potentials made this structure. NEP89 quenched the two films, and PET-MAD relaxed them, and then, with every mass set to 25 u, melted the middle of the stack at 5000 K, held it at 3200 K for 4.5 ps, cooled it to 1400 K in 9 ps and then to 100 K, and relaxed it. r²SCAN at 500 eV (PAW, Γ point, dipole correction) then relaxed it for up to 12 steps, towards 0.12 eV/Å. Atoms tagged 0 stayed where the potentials put them, and those tagged 2 moved as one body. The undoped stacks' and crystalline oxides' values were calculated beforehand in the DFT code, with the same PAW files. A threshold shift is the vacuum step of a blank, which is the same stack with a layer of HfO₂, less this stack's. The blank's layer has as many cations as this one. What HSE06 adds to the blank is taken from a blank with eight. No cell was tested for whether bonds still join the silica to the hafnia.", "check_against_measurements": "At this dose the method failed its check. With La, Al and Y, mean shifts from the blank were 0.37 V off, where predicting no shift gives 0.29, though the three came out in the measured order. From the stack with no layer, which wasn't the check's zero, they were 0.20 V off. The measured values were interpolated or scaled from other doses, and the other elements and quantities are unchecked at this one. Measured with Mg alone, in other stacks: −0.2 V (Ritzenthaler et al., ICICDT 2015) and −0.5 V (Sato et al., VLSI Symposium 2008), both at unknown doses. Measured with Sc alone, in other stacks: −0.05 V for a whole film of its oxide, with fixed charge taken out (Adachi et al., ECS Transactions 11(4), 157, 2007).", "limits": "There is no silicon channel, gate metal or fixed charge, and the layer was put at the interface by hand. The potentials have no explicit long-range electrostatics. PET-MAD's energies favour large dipoles more than r²SCAN's do, so it probably exaggerates differences between layers. The slab's free faces can set its gap. The melt's height is fixed by an assumed volume for each oxide, which the added thickness mostly repeats.", "note": "This is one small glass. Its step scatters from glass to glass by 0.6 to 1.2 V, depending on the layer, so only the mean of many is a prediction. A state's shares are as the DFT code divides it among the atoms, and another division would give other shares.", "zero_of_the_shifts": "The blank only adds HfO₂ to HfO₂, which should shift nothing, yet its vacuum step lies 0.41 ± 0.05 V from that of the stack with no layer, for an unknown cause. So the zero of these shifts is unsure by about that much, and those from the blank were mostly more negative than the measured ones.", "threshold_shift_of_all_cells_V": {"mean": -0.558, "standard_error": 0.078, "cells": 127, "mean_from_the_stack_with_no_layer": -0.146}, "r2SCAN": {"vacuum_step_hafnia_less_silica_eV": -0.622, "slab_gap_eV": 4.24, "highest_filled_state_shares": {"Si": 0.0, "O": 0.93, "Hf": 0.02, "Sc": 0.03, "Mg": 0.01}, "lowest_empty_state_shares": {"Si": 0.0, "O": 0.45, "Hf": 0.55, "Sc": 0.0, "Mg": 0.0}, "threshold_shift_V": -1.175, "largest_force_left_eV_per_angstrom": 0.207, "dopants": {"Mg": {"effective_coordination_number": 4.18, "oxygen_bond_angstrom": 2.055, "share_of_its_oxygens_on_Si": 0.48, "share_of_its_oxygens_on_Hf": 0.48}, "Sc": {"effective_coordination_number": 4.74, "oxygen_bond_angstrom": 2.086, "share_of_its_oxygens_on_Si": 0.4, "share_of_its_oxygens_on_Hf": 0.6}}, "Si_O_Si_bridges": 40, "oxygens_on_one_Si": 16, "O_O_bonds": 0}, "structure_from_the_learned_potentials": {"cell_angstrom": [10.5, 10.5, 30.0], "elements": "Si O Si O O O O Si Si Si O Si Si O O O O O Si O O O Si Si O O Si O O Si Si O Si O O O O O Si O O Si O O O O O Si Si O O O O Si Si O O O O O O Si Si O O O O Si O Si O O O Hf Hf O Hf Hf O Hf Hf O O O O O O O O O Hf Hf Hf O O O O O O O Hf Hf Hf Hf O O O O Hf O O O Hf O O Hf O O O O O Hf O O O O O Hf O O O O Hf O Hf Hf Hf Hf O O O O O Hf Sc O O Sc Mg Mg Mg Sc Sc Mg Sc Mg O O O O O O O O Sc O O Mg O O O", "tags": "111110010000110110011101010101100001001110000101001011000001110010111011222111211211211111222111121211121212111112122212112122121112111112111221111111111111111111111111111", "positions_angstrom": [[6.37, 6.695, 9.907], [8.078, 1.612, 12.766], [0.769, 6.907, 10.207], [5.528, 2.741, 16.139], [6.948, 0.64, 9.587], [4.228, 0.771, 6.277], [3.615, 0.023, 8.632], [1.735, 4.26, 15.676], [8.544, 1.323, 6.393], [1.654, 8.799, 6.897], [7.317, 7.693, 6.374], [6.32, 3.353, 6.429], [9.622, 7.707, 12.259], [7.821, 4.072, 12.77], [10.498, 6.438, 8.818], [6.603, 5.396, 10.855], [0.183, 7.659, 13.46], [3.289, 8.769, 6.728], [4.272, 9.977, 7.247], [8.384, 8.727, 12.709], [1.131, 1.276, 12.853], [9.557, 7.059, 18.271], [1.027, 1.058, 6.108], [6.437, 2.196, 9.48], [3.034, 5.487, 8.294], [5.269, 5.312, 15.712], [7.544, 6.204, 7.017], [2.357, 7.261, 9.988], [8.376, 9.32, 8.257], [4.794, 4.113, 16.661], [7.454, 5.556, 12.226], [3.107, 3.1, 7.403], [0.102, 6.146, 7.238], [7.594, 2.522, 5.844], [7.888, 10.376, 5.977], [9.991, 3.081, 11.446], [9.104, 5.886, 6.71], [1.35, 9.315, 8.439], [2.344, 1.274, 11.843], [9.662, 0.435, 10.203], [8.877, 6.288, 11.986], [2.081, 4.222, 7.938], [1.308, 1.248, 7.714], [0.946, 4.78, 6.931], [2.177, 1.953, 5.33], [5.181, 3.457, 12.797], [8.712, 1.345, 8.037], [4.349, 3.513, 11.438], [7.343, 9.203, 6.977], [6.665, 4.953, 6.436], [7.67, 2.941, 10.306], [1.139, 9.95, 5.85], [5.068, 2.64, 10.255], [3.494, 6.135, 9.696], [8.544, 0.18, 9.161], [5.803, 9.532, 7.369], [6.145, 2.661, 7.908], [0.892, 7.412, 6.589], [7.179, 6.339, 8.596], [6.603, 6.67, 13.058], [1.266, 3.652, 9.247], [8.426, 2.826, 11.748], [2.012, 0.276, 8.825], [4.918, 3.121, 5.592], [0.974, 5.857, 11.443], [10.025, 1.533, 5.748], [1.785, 0.932, 10.281], [6.843, 8.157, 12.397], [3.762, 4.991, 10.861], [3.613, 2.255, 6.103], [4.849, 6.955, 9.492], [2.817, 2.858, 11.649], [1.988, 9.642, 22.821], [8.994, 7.971, 23.951], [0.255, 5.534, 22.343], [10.466, 6.112, 20.462], [8.976, 2.595, 21.729], [0.124, 0.237, 19.53], [9.003, 4.545, 22.848], [4.004, 0.384, 19.638], [5.588, 7.722, 19.795], [7.244, 6.726, 24.079], [7.559, 10.038, 16.135], [7.278, 1.097, 21.584], [5.492, 1.579, 23.525], [4.928, 9.142, 15.736], [8.877, 9.578, 18.845], [6.832, 7.245, 18.124], [1.872, 3.513, 19.087], [2.169, 7.802, 15.893], [3.735, 0.243, 23.358], [7.236, 0.243, 23.37], [5.491, 7.979, 23.945], [2.066, 0.956, 19.615], [3.756, 3.674, 21.158], [9.938, 10.46, 14.445], [3.824, 8.965, 20.293], [3.746, 9.165, 24.661], [10.23, 8.462, 16.155], [8.994, 1.575, 23.541], [8.379, 8.36, 16.996], [0.98, 9.134, 14.666], [3.302, 9.128, 16.993], [3.754, 5.538, 22.341], [3.871, 6.307, 20.403], [1.993, 1.579, 23.523], [7.245, 6.205, 20.362], [1.983, 7.072, 22.144], [5.86, 0.644, 16.651], [3.698, 1.184, 21.574], [5.946, 9.252, 13.084], [5.533, 1.645, 19.919], [1.986, 2.604, 21.632], [5.505, 4.551, 22.838], [9.029, 1.532, 19.855], [0.233, 0.241, 23.368], [5.485, 7.071, 22.139], [3.744, 6.724, 24.082], [7.236, 1.44, 17.868], [0.24, 9.161, 24.67], [1.73, 8.841, 18.338], [7.28, 0.335, 19.641], [7.234, 9.164, 24.67], [5.976, 0.886, 14.558], [2.003, 4.549, 22.84], [0.245, 6.72, 24.088], [7.254, 3.615, 21.23], [7.259, 5.535, 22.341], [0.206, 3.617, 21.181], [1.862, 6.238, 18.825], [8.919, 4.047, 18.315], [5.493, 9.644, 22.809], [4.061, 9.733, 13.826], [0.29, 8.8, 20.475], [0.869, 7.116, 17.272], [9.001, 7.76, 20.167], [5.5, 2.65, 21.753], [1.99, 7.974, 23.95], [7.146, 8.865, 20.504], [0.144, 1.202, 17.743], [0.316, 1.094, 21.529], [8.997, 7.068, 22.143], [8.988, 9.638, 22.824], [2.142, 7.749, 20.153], [8.972, 2.292, 17.331], [0.807, 5.18, 16.694], [0.994, 2.797, 15.627], [10.299, 1.892, 14.248], [10.493, 2.118, 9.656], [1.977, 2.03, 17.691], [1.229, 4.015, 11.207], [5.697, 7.136, 16.364], [7.842, 10.471, 14.166], [3.416, 4.763, 19.198], [0.26, 4.651, 19.055], [1.86, 6.538, 13.185], [10.364, 8.099, 10.867], [1.957, 4.96, 14.265], [8.478, 2.298, 15.279], [5.182, 4.465, 18.222], [7.486, 7.386, 15.613], [4.307, 7.653, 17.923], [3.612, 0.436, 12.302], [2.567, 10.283, 15.207], [6.517, 2.785, 14.222], [5.694, 9.901, 18.575], [3.138, 3.875, 16.569], [7.195, 4.996, 18.779], [3.737, 0.668, 17.537], [6.809, 7.999, 10.774], [2.748, 8.354, 13.386]]}, "structure_after_r2SCAN": {"cell_angstrom": [10.5, 10.5, 30.0], "elements": "Si O Si O O O O Si Si Si O Si Si O O O O O Si O O O Si Si O O Si O O Si Si O Si O O O O O Si O O Si O O O O O Si Si O O O O Si Si O O O O O O Si Si O O O O Si O Si O O O Hf Hf O Hf Hf O Hf Hf O O O O O O O O O Hf Hf Hf O O O O O O O Hf Hf Hf Hf O O O O Hf O O O Hf O O Hf O O O O O Hf O O O O O Hf O O O O Hf O Hf Hf Hf Hf O O O O O Hf Sc O O Sc Mg Mg Mg Sc Sc Mg Sc Mg O O O O O O O O Sc O O Mg O O O", "tags": "111110010000110110011101010101100001001110000101001011000001110010111011222111211211211111222111121211121212111112122212112122121112111112111221111111111111111111111111111", "positions_angstrom": [[6.32, 6.714, 9.855], [7.876, 1.687, 12.651], [0.764, 7.006, 10.139], [5.316, 2.902, 15.822], [6.956, 0.673, 9.611], [4.228, 0.771, 6.277], [3.615, 0.023, 8.632], [1.696, 4.401, 15.191], [8.544, 1.323, 6.393], [1.654, 8.799, 6.897], [7.317, 7.693, 6.374], [6.32, 3.353, 6.429], [9.614, 7.794, 12.104], [7.808, 4.158, 12.674], [10.498, 6.438, 8.818], [6.55, 5.422, 10.806], [0.189, 7.872, 13.291], [3.289, 8.769, 6.728], [4.272, 9.977, 7.247], [8.377, 8.816, 12.495], [1.262, 0.893, 12.853], [9.493, 7.297, 17.783], [1.027, 1.058, 6.108], [6.465, 2.231, 9.477], [3.034, 5.487, 8.294], [5.606, 5.478, 15.503], [7.544, 6.204, 7.017], [2.351, 7.332, 9.916], [8.376, 9.32, 8.257], [4.772, 4.369, 16.32], [7.436, 5.634, 12.139], [3.107, 3.1, 7.403], [0.102, 6.146, 7.238], [7.594, 2.522, 5.844], [7.888, 10.376, 5.977], [10.024, 3.021, 11.698], [9.104, 5.886, 6.71], [1.35, 9.315, 8.439], [2.404, 1.227, 11.779], [9.655, 0.49, 10.205], [8.858, 6.362, 11.893], [2.081, 4.222, 7.938], [1.308, 1.248, 7.714], [0.946, 4.78, 6.931], [2.177, 1.953, 5.33], [5.124, 3.63, 12.746], [8.712, 1.345, 8.037], [4.292, 3.555, 11.401], [7.343, 9.203, 6.977], [6.665, 4.953, 6.436], [7.764, 3.012, 10.212], [1.139, 9.95, 5.85], [5.107, 2.71, 10.257], [3.449, 6.165, 9.678], [8.544, 0.18, 9.161], [5.803, 9.532, 7.369], [6.145, 2.661, 7.908], [0.892, 7.412, 6.589], [7.179, 6.339, 8.596], [6.58, 6.75, 12.952], [1.296, 3.7, 9.305], [8.387, 2.882, 11.71], [2.012, 0.276, 8.825], [4.918, 3.121, 5.592], [0.914, 6.02, 11.399], [10.025, 1.533, 5.748], [1.763, 0.95, 10.258], [6.857, 8.214, 12.265], [3.669, 5.016, 10.846], [3.613, 2.255, 6.103], [4.808, 6.961, 9.441], [2.777, 2.842, 11.669], [1.716, 9.776, 22.398], [8.722, 8.104, 23.528], [-0.017, 5.668, 21.92], [10.237, 6.278, 20.033], [8.741, 2.734, 21.314], [-0.102, 0.388, 19.187], [8.731, 4.678, 22.425], [3.718, 0.511, 19.274], [5.414, 7.874, 19.366], [6.972, 6.859, 23.656], [7.552, 10.54, 15.995], [7.028, 1.311, 21.2], [5.22, 1.712, 23.102], [4.953, 9.321, 15.504], [8.658, 9.789, 18.529], [6.91, 7.798, 17.753], [1.631, 3.691, 18.427], [2.185, 7.907, 15.446], [3.463, 0.377, 22.935], [6.964, 0.376, 22.946], [5.219, 8.113, 23.521], [1.797, 1.184, 19.285], [3.465, 3.794, 20.748], [9.725, 10.712, 14.155], [3.59, 9.072, 19.884], [3.474, 9.299, 24.238], [10.31, 8.873, 15.816], [8.722, 1.708, 23.118], [8.441, 8.808, 16.64], [0.939, 9.57, 14.217], [3.236, 9.176, 16.648], [3.482, 5.671, 21.918], [3.566, 6.411, 19.992], [1.721, 1.712, 23.1], [6.962, 6.318, 19.886], [1.711, 7.206, 21.721], [5.63, 0.859, 16.395], [3.428, 1.335, 21.191], [5.975, 9.346, 12.901], [5.241, 1.768, 19.58], [1.729, 2.732, 21.265], [5.233, 4.685, 22.415], [8.783, 1.688, 19.456], [-0.039, 0.374, 22.945], [5.213, 7.205, 21.716], [3.472, 6.857, 23.659], [6.894, 1.771, 17.659], [-0.032, 9.294, 24.246], [1.66, 8.947, 17.929], [7.018, 0.487, 19.312], [6.962, 9.297, 24.246], [5.845, 1.008, 14.317], [1.732, 4.682, 22.416], [-0.027, 6.854, 23.665], [6.979, 3.78, 20.704], [6.987, 5.669, 21.918], [-0.023, 3.766, 20.725], [1.629, 6.371, 18.335], [8.729, 4.13, 18.023], [5.221, 9.777, 22.386], [4.11, 9.864, 13.592], [0.058, 8.948, 20.031], [0.763, 7.264, 16.732], [8.731, 7.859, 19.668], [5.199, 2.784, 21.361], [1.718, 8.108, 23.526], [6.918, 9.034, 20.167], [-0.094, 1.254, 17.351], [0.02, 1.274, 21.146], [8.725, 7.201, 21.72], [8.716, 9.772, 22.4], [1.892, 7.843, 19.721], [8.726, 2.359, 17.069], [0.667, 5.393, 16.007], [1.084, 2.88, 15.282], [10.123, 2.103, 13.98], [10.564, 2.176, 9.752], [1.712, 2.084, 17.235], [1.29, 4.185, 11.526], [5.853, 7.405, 16.059], [7.648, 10.459, 13.963], [3.158, 4.938, 18.677], [0.04, 4.812, 18.615], [1.875, 6.783, 13.095], [10.322, 8.212, 10.706], [1.815, 4.884, 13.646], [8.47, 2.663, 15.054], [5.008, 4.548, 17.932], [7.484, 8.088, 15.108], [4.31, 7.664, 17.532], [3.805, 0.549, 12.035], [2.619, 10.405, 14.967], [6.484, 2.92, 14.06], [5.432, 10.075, 18.243], [3.139, 4.425, 16.036], [6.916, 4.578, 18.784], [3.506, 0.816, 17.21], [6.773, 8.041, 10.655], [2.8, 8.558, 13.012]]}, "run_times": ["melt and quench of 2 cells with the learned potential PET-MAD, 64 runs (171 atoms): 2,186 to 6,576 s each on 4 vCPUs (AMD EPYC, Intel Xeon).", "r²SCAN relaxation, 127 runs (171 atoms): 106 to 808 s each on 16 vCPUs (AMD EPYC, Intel Xeon).", "HSE06 single point, 4 runs (171 atoms): 643 to 748 s each on 16 vCPUs (AMD EPYC)."]}